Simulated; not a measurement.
{"what": "The passage of one Al atom through monolayer 1H-MoS₂ with O in place of one S of the upper face.", "series": ["Metals through monolayer 1H-MoS₂ with O in place of one S of the upper face (the metal changes)", "Al through openings in monolayer 1H-MoS₂ (the opening changes)", "Al through sheets with O in place of one chalcogen of the upper face (the sheet changes)"], "method": "Plane-wave PAW DFT in our DFT code, with a smooth cutoff about 540 eV, Gaussian smearing of 0.01 eV, a dipole correction and a search for lower electronic states at each minimum and top. Structures, and every value that names no other method, are from r²SCAN+rVV10 on Γ alone, at its own lattice constant. The values of HSE06+rVV10, rev-vdW-DF2, RPBE are single points at those structures, and not their own minima or saddles. HSE06's rVV10 has our DFT code's own fitted damping. RPBE has no dispersion. Each value under energies includes the change that r²SCAN+rVV10 gave on a Γ-centred 3×3 k-mesh. The periodic cell is neutral, with one guest, and the sheet free-standing, with no substrate, metal film or field. Energies are static, with no zero-point or thermal terms, and with collinear spin and no spin–orbit coupling.", "search": "The learned potential PET-MAD-S 1.6 proposed the structures: it dropped the atom on up to ten spots of each face (or of one, where they're alike) and put it at 16 random places in the sheet, all within 2.4 Å of the defect's middle, and relaxed 14 ways through, of which 3 had their minima relaxed in DFT. The minima and tops given here were then relaxed in r²SCAN+rVV10, with every atom free and the cell fixed, the tops by a climbing elastic band. The atom was also dropped into the widest channel in r²SCAN+rVV10 itself. The path is the lowest over all those hops, which may be joined through copies by symmetry. Hops that looked far lower than the highest weren't climbed. No path was tried on which the atom stays behind in place of one of the sheet's, so a lower route may exist.", "lab_check": "The barriers are unchecked, as we found no measured one for a metal's passage through a known opening. Against related measurements, mostly on supported sheets or bulk crystals, r²SCAN+rVV10 missed two of our marks. Taking a top under the free atom's energy plus 0.3 eV as passable, it gave 4 of 5 reported outcomes (3 of them inferred with DFT's help), but not the only one that was blocked, Au at bilayer silica. For K on graphene it gave a binding 46% (0.46 eV) stronger, and a height just over 7% lower, than those on graphite, against marks of 25% and 7%. It met our marks on 6 bond lengths in graphene's holes (1.2% off on average; 4 are EXAFS fits of N-doped carbon powders) and on adatoms' sites and magnetism (5 of 6 right, but not Co's site).", "known_errors": "The search can miss a lower path or minimum. A second one, with other random starts and twice the effort, moved 5 of 58 random cases' barriers by over 0.1 eV: one down by 0.4 eV (53%), and four up by 8 to 14%. Another learned potential led DFT to a barrier over 0.1 eV lower in 2 of 27 (by 4 to 5%), and to such a deeper minimum in 1 of 28 (by 7% of its binding). Cells about twice as large moved 10 barriers by 0.05 eV on average (1.5% of their mean, but 45% of the smallest), and their binding energies by up to 7%, though the cases that depend most on the k-mesh weren't among them. In 4 cases VASP, on the same structures, differed by up to 0.02 eV in the barrier (at most 8%) and up to 0.13 eV in the binding energy (29% of that one).", "definitions": "A minimum counts if the guest has pulled none of the sheet's atoms from its place and lies within 3.2 Å of the defect's axis, or else only where no other was found. A landing is the lowest such one that an atom dropped from that side relaxed into, which can lie within the sheet, or at which the proposed paths stopped at over 2.1 Å from the middle on that side, if the way from there has the same top. A barrier is the path's top over that landing, so it leaves out the energy to get away again afterwards. The binding energy is the free atom's and the empty sheet's, less that of the deepest minimum that counts, which needn't lie on the path. A height is over the sheet's middle plane, as that lies about the atom. The solid metal is fcc Al.", "empty_sheet": {"cell": "Mo27S53O1", "unstrained_lattice_constant_A": 3.172, "faces_are_alike": false, "widest_straight_channel_radius_to_the_nuclei_A": 1.78, "cell_moment_muB": {"r²SCAN+rVV10": 0.0, "HSE06+rVV10": 0.0, "rev-vdW-DF2": 0.0, "RPBE": 0.0}, "highest_filled_and_lowest_empty_level_from_the_upper_vacuum_eV": {"r²SCAN+rVV10": [-6.13, -4.46], "HSE06+rVV10": [-6.46, -4.34]}, "about": "This is the lowest form that was found from starts near the plain cut. One whose atoms have hopped to other sites could be lower.", "largest_move_as_the_opening_relaxed_A": 0.18}, "free_atom_moment_muB": {"r²SCAN+rVV10": 1.0, "HSE06+rVV10": 1.0, "rev-vdW-DF2": 1.0, "RPBE": 1.0}, "energies": {"barrier_from_above_eV": {"r²SCAN+rVV10": 4.03, "HSE06+rVV10": 3.9, "rev-vdW-DF2": 4.34, "RPBE": 4.07}, "barrier_from_below_eV": {"r²SCAN+rVV10": 3.29, "HSE06+rVV10": 3.13, "rev-vdW-DF2": 3.64, "RPBE": 3.54}, "binding_energy_eV": {"r²SCAN+rVV10": 2.34, "HSE06+rVV10": 2.47, "rev-vdW-DF2": 2.21, "RPBE": 1.55}, "top_over_the_free_atom_eV": {"r²SCAN+rVV10": 1.69, "HSE06+rVV10": 1.43, "rev-vdW-DF2": 2.13, "RPBE": 2.52}, "deepest_minimum_over_the_solid_metal_eV": {"r²SCAN+rVV10": 1.4}, "top_over_the_solid_metal_eV": {"r²SCAN+rVV10": 5.43}, "deepest_minimum_over_an_adatom_on_the_perfect_sheet_eV": {"r²SCAN+rVV10": -0.76, "HSE06+rVV10": -0.79, "rev-vdW-DF2": -0.71, "RPBE": -0.56}, "top_over_an_adatom_on_the_perfect_sheet_eV": {"r²SCAN+rVV10": 3.27, "HSE06+rVV10": 3.11, "rev-vdW-DF2": 3.63, "RPBE": 3.51}}, "agreement": {"barrier_from_above": "The 4 functionals span 0.44 eV (11% of r²SCAN+rVV10's value), and agree on the sign.", "binding_energy": "The 4 functionals span 0.92 eV (39% of r²SCAN+rVV10's value), and agree on the sign.", "top_over_the_free_atom": "The 4 functionals span 1.09 eV (64% of r²SCAN+rVV10's value), and agree on the sign."}, "rates": {"about": "log₁₀ of the passages a second of an atom at the upper landing, by Arrhenius's law with an assumed, and not calculated, attempt frequency of 10¹³ per second. It leaves out getting away on the far side, and the atom's leaving by easier ways.", "at_100_C": {"r²SCAN+rVV10": -41.4, "HSE06+rVV10": -39.7, "rev-vdW-DF2": -45.6, "RPBE": -42.0, "spread_in_decades": 5.9}, "at_400_C": {"r²SCAN+rVV10": -17.2, "HSE06+rVV10": -16.2, "rev-vdW-DF2": -19.5, "RPBE": -17.5, "spread_in_decades": 3.3}}, "landing_from_above": {"height_A": 2.83, "nearest_neighbours_A": {"O": [1.85]}, "guest_hirshfeld_moment_muB": 0.0, "guest_bader_charge_e": 1.08, "largest_move_of_a_sheet_atom_A": 0.08, "cell_moment_muB": {"r²SCAN+rVV10": 1.0, "HSE06+rVV10": 1.0, "rev-vdW-DF2": 1.0, "RPBE": 1.0}, "about_the_moments": "On the finer k-mesh r²SCAN+rVV10 gives the cell 0.78 μB, so these moments, and the splitting of any levels, come partly from the coarser one.", "highest_filled_and_lowest_empty_level_from_the_upper_vacuum_eV": {"r²SCAN+rVV10": [-4.46, -4.36], "HSE06+rVV10": [-4.62, -4.25]}}, "landing_from_below": {"height_A": -3.32, "nearest_neighbours_A": {"S": [2.56, 2.56, 2.57]}, "guest_hirshfeld_moment_muB": 0.0, "guest_bader_charge_e": 1.02, "largest_move_of_a_sheet_atom_A": 0.07, "cell_moment_muB": {"r²SCAN+rVV10": 1.0, "HSE06+rVV10": 1.0, "rev-vdW-DF2": 1.0, "RPBE": 1.0}, "about_the_moments": "On the finer k-mesh r²SCAN+rVV10 gives the cell 0.56 μB, so these moments, and the splitting of any levels, come partly from the coarser one.", "highest_filled_and_lowest_empty_level_from_the_upper_vacuum_eV": {"r²SCAN+rVV10": [-4.59, -4.49], "HSE06+rVV10": [-4.73, -4.37]}}, "top_of_the_path": {"height_A": -1.03, "nearest_neighbours_A": {"O": [1.84], "S": [2.09, 2.38, 2.38], "Mo": [2.44, 2.83, 2.83]}, "guest_hirshfeld_moment_muB": 0.08, "guest_bader_charge_e": 2.37, "sheet_bonds_opened": ["Mo–O from 2.06 to 2.88 Å", "Mo–S from 2.41 to 4.53 Å"], "sheet_bonds_made": ["Mo–S from 4.07 to 2.69 Å", "Mo–S from 4.02 to 2.66 Å"], "largest_move_of_a_sheet_atom_A": 1.4, "cell_moment_muB": {"r²SCAN+rVV10": 1.0, "HSE06+rVV10": 1.0, "rev-vdW-DF2": 1.0, "RPBE": 1.0}, "highest_filled_and_lowest_empty_level_from_the_upper_vacuum_eV": {"r²SCAN+rVV10": [-5.69, -4.82], "HSE06+rVV10": [-6.04, -4.68]}, "energy_of_bending_the_sheet_alone_eV": 7.31}, "path": {"about": "From above to below, in r²SCAN+rVV10, without the finer mesh. Energies count from the landing from above, and the images' include the smearing's entropy.", "steps": [{"minimum_eV": 0.0, "height_A": 2.83, "nearest_neighbours_A": {"O": [1.85]}}, {"hop": "climbed", "top_eV": 3.84, "images_height_A": [2.83, 2.63, 2.15, 1.73, 1.31, 0.94, 0.6, 0.29, 0.0], "images_eV": [0.0, 0.29, 0.77, 1.75, 2.7, 3.61, 3.84, 3.64, 3.54], "images_cell_moment_muB": [1.0, 1.0, 1.0, 1.0, 1.0, 1.0, 1.0, 1.0, 1.0]}, {"minimum_eV": 3.54, "height_A": 0.0, "nearest_neighbours_A": {"O": [1.76], "S": [2.23], "Mo": [2.37, 2.5, 2.85, 2.89]}}, {"hop": "climbed", "top_eV": 4.1, "images_height_A": [0.0, -0.47, -1.03, -1.32, -1.62, -2.05, -2.43, -3.1, -3.32], "images_eV": [3.54, 3.84, 4.1, 3.53, 3.56, 2.51, 1.98, 1.14, 0.74], "images_cell_moment_muB": [1.0, 1.0, 1.0, 1.0, 1.0, 1.0, 1.0, 1.0, 1.0]}, {"minimum_eV": 0.74, "height_A": -3.32, "nearest_neighbours_A": {"S": [2.56, 2.56, 2.57]}}], "crosses_this_far_from_the_axis_A": 1.1, "higher_paths_tops_eV": [4.36, 4.72]}, "structures": {"about": "Cartesian positions in Å, from r²SCAN+rVV10, of the guest and of 24 of the sheet's atoms about its way.", "cell": [[14.276, 8.242, 0.0], [-14.276, 8.242, 0.0], [0.0, 0.0, 17.0]], "empty": ["Mo 3.16 -1.82 -0.02", "Mo 1.52 0.88 -0.08", "S 3.10 0.01 1.53", "S 3.17 0.01 -1.58", "S -4.75 2.74 1.57", "S -4.76 2.75 -1.55", "Mo -1.52 0.88 -0.08", "O 0.00 0.00 1.00", "S 0.00 0.00 -1.73", "Mo -3.17 3.65 0.00", "S -1.55 2.68 1.53", "S -1.60 2.74 -1.58", "Mo 0.00 3.64 -0.02", "S 1.55 2.68 1.53", "S 1.60 2.74 -1.58", "Mo -3.16 -1.82 -0.02", "S -1.54 -2.68 1.53", "S -1.57 -2.75 -1.58", "Mo 0.00 -1.75 -0.08", "S 1.54 -2.68 1.53", "S 1.57 -2.75 -1.58", "Mo -4.74 0.92 0.00", "S -3.10 0.01 1.53", "S -3.17 0.01 -1.58"], "landing_from_above": ["Al -0.61 0.35 2.79", "Mo 3.15 -1.82 -0.02", "Mo 1.56 0.90 -0.06", "S 3.11 0.00 1.53", "S 3.17 0.02 -1.58", "S -4.76 2.75 1.57", "S -4.77 2.75 -1.55", "Mo -1.56 0.90 -0.09", "O -0.02 0.01 1.07", "S 0.00 0.00 -1.68", "Mo -3.18 3.65 0.00", "S -1.55 2.70 1.54", "S -1.60 2.76 -1.58", "Mo 0.01 3.65 -0.02", "S 1.57 2.70 1.54", "S 1.60 2.75 -1.58", "Mo -3.15 -1.84 -0.02", "S -1.55 -2.71 1.54", "S -1.58 -2.76 -1.58", "Mo 0.00 -1.80 -0.06", "S 1.55 -2.70 1.53", "S 1.57 -2.76 -1.58", "Mo -4.75 0.93 0.00", "S -3.11 -0.01 1.54", "S -3.19 0.00 -1.58"], "landing_from_below": ["Al -1.69 0.98 -3.40", "Mo 3.15 -1.82 -0.02", "Mo 1.54 0.89 -0.09", "S 3.09 0.01 1.52", "S 3.19 0.01 -1.58", "S -4.75 2.74 1.56", "S -4.79 2.77 -1.56", "Mo -1.51 0.87 -0.11", "O 0.00 0.00 0.94", "S 0.04 -0.02 -1.78", "Mo -3.19 3.65 -0.01", "S -1.56 2.67 1.49", "S -1.60 2.78 -1.60", "Mo 0.03 3.64 -0.03", "S 1.56 2.68 1.52", "S 1.62 2.75 -1.59", "Mo -3.14 -1.85 -0.03", "S -1.54 -2.69 1.52", "S -1.57 -2.78 -1.59", "Mo 0.00 -1.78 -0.09", "S 1.53 -2.68 1.52", "S 1.58 -2.77 -1.58", "Mo -4.76 0.94 -0.01", "S -3.09 0.01 1.49", "S -3.20 -0.01 -1.59"], "top_of_the_path": ["Al -1.03 0.60 -1.26", "Mo 3.21 -1.85 -0.12", "Mo 1.62 0.88 -0.32", "S 3.06 -0.01 1.39", "S 3.33 -0.02 -1.70", "S -4.68 2.70 1.65", "S -4.58 2.64 -1.30", "Mo -2.70 1.56 0.24", "O -0.21 0.12 0.32", "S 0.48 -0.27 -2.42", "Mo -3.08 4.01 0.15", "S -1.50 2.95 1.72", "S -1.56 2.90 -1.54", "Mo 0.10 3.73 -0.01", "S 1.58 2.57 1.43", "S 1.64 2.82 -1.67", "Mo -3.18 -1.95 -0.01", "S -1.44 -2.65 1.43", "S -1.62 -2.83 -1.66", "Mo 0.05 -1.84 -0.32", "S 1.54 -2.65 1.39", "S 1.69 -2.88 -1.70", "Mo -5.01 0.67 0.15", "S -3.30 -0.18 1.72", "S -3.29 -0.09 -1.54"]}, "run_times": ["relaxation with r²SCAN+rVV10 in our DFT code (3 atoms): 6 s on 8 vCPUs (AMD EPYC).", "starting structures, relaxed by the learned potential PET-MAD-S 1.6 (81 atoms): 47 s on 4 vCPUs (AMD EPYC).", "r²SCAN+rVV10 relaxations in our DFT code, with searches for lower electronic states, 15 runs (81 to 82 atoms): 110 to 990 s each on 16 vCPUs (AMD EPYC).", "a search for resting places and paths, by the learned potential PET-MAD-S 1.6 (82 atoms): 1,572 s on 8 vCPUs (AMD EPYC).", "r²SCAN+rVV10 climbing elastic band in our DFT code, with a search for lower electronic states at its top, 6 runs (82 atoms): 1,394 to 2,693 s each on 16 vCPUs (AMD EPYC).", "single points in our DFT code, with searches for lower electronic states, by r²SCAN+rVV10, rev-vdW-DF2, RPBE, 5 runs (1 to 82 atoms): 330 to 1,750 s each on 16 vCPUs (AMD EPYC, Intel Xeon).", "HSE06+rVV10 single point in our DFT code, started from r²SCAN+rVV10's, with searches for lower electronic states, 5 runs (1 to 82 atoms): 39 to 58 s each on one H200.", "single points in our DFT code, with searches for lower electronic states, by r²SCAN+rVV10 (81 atoms): 408 s on 16 vCPUs (AMD EPYC).", "r²SCAN+rVV10 relaxation of the solid metal in our DFT code (1 atoms): 16 s on 8 vCPUs (AMD EPYC)."]}